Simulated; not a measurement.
{"formula": "C6H16BrN", "space_group": "P2_1", "property": "relaxed structure and formation energy", "method": {"name": "r²SCAN+rVV10", "program": "dft", "known_error": "On molecular and organic crystals with hydrogen in our tests, none with a Hubbard U, it put 14 formation energies 0.1 eV per atom below their measured enthalpies, and made volumes 5% too small, on average. Its competing phases and elements may have used any of our builds. Put on one zero, their energies agreed within 0.13 meV per atom in nine of ten, but about one magnetic run in fifty ended in another state."}, "notes": ["The hull is built from a list of measured and predicted phases of these elements, in the same method. Most of those were relaxed by a learned potential and then loosely by DFT, which in a few left the potential's cell as it was.", "The formation energy leaves out zero-point energy, which matters with so much hydrogen, and in our tests those of compounds rich in N–H bonds lay 0.06 to 0.19 eV per atom below their measured enthalpies.", "The cohesive energy is relative to free atoms, and not to free molecules.", "An organic compound can lie far above the hull and still keep, since its bonds change only over high barriers.", "The groups are judged by their atoms' distances, and leave out bonds to metals.", "A label such as C1 counts that element's sites, in the structure's order.", "The formation energy is relative to graphite, H₂ molecules, N₂ molecules and solid Br₂.", "Another structure of this formula may hold other molecules, as an isomer does, and then isn't a form of the same compound.", "In a crystal of molecules, the gap in r²SCAN+rVV10 was typically 35 to 45% narrower than by G₀W₀ in our tests."], "structure": {"cell": {"a": 7.638, "b": 7.928, "c": 7.741, "beta": 116.28}, "sites": [["C", "2a", 0.0908, 0, 0.3418], ["C", "2a", 0.1093, 0.4412, 0.8043], ["C", "2a", 0.2607, 0.4559, 0.7284], ["C", "2a", 0.364, 0.5191, 0.147], ["C", "2a", 0.3845, 0.639, 0.3077], ["C", "2a", 0.3878, 0.3366, 0.2114], ["H", "2a", 0.0825, 0.1289, 0.388], ["H", "2a", 0.0615, 0.527, 0.0326], ["H", "2a", 0.1013, 0.3111, 0.8471], ["H", "2a", 0.1422, 0.9196, 0.4691], ["H", "2a", 0.1564, 0.6739, 0.9422], ["H", "2a", 0.1954, 0.9963, 0.2811], ["H", "2a", 0.2095, 0.3859, 0.5934], ["H", "2a", 0.2785, 0.5878, 0.6982], ["H", "2a", 0.2769, 0.6096, 0.3607], ["H", "2a", 0.2751, 0.3023, 0.2559], ["H", "2a", 0.3806, 0.2488, 0.1], ["H", "2a", 0.3652, 0.7698, 0.2587], ["H", "2a", 0.4029, 0.4062, 0.8288], ["H", "2a", 0.4709, 0.5509, 0.0942], ["H", "2a", 0.4698, 0.8223, 0.6652], ["H", "2a", 0.4699, 0.1259, 0.5734], ["N", "2a", 0.1658, 0.5473, 0.9822], ["Br", "2a", 0.1554, 0.9467, 0.8577]], "relaxed_in": "r²SCAN+rVV10", "before_relaxation": {"source": "a measured one from the Crystallography Open Database", "space_group": "P2_1", "cell": {"a": 7.859, "b": 8.082, "c": 7.892, "beta": 116.29}, "sites": [["C", "2a", 0.0837, 0, 0.3383], ["C", "2a", 0.1142, 0.45, 0.7972], ["C", "2a", 0.2535, 0.4773, 0.717], ["C", "2a", 0.3657, 0.519, 0.1351], ["C", "2a", 0.3832, 0.6355, 0.294], ["C", "2a", 0.3855, 0.3417, 0.2037], ["H", "2a", 0.0859, 0.1158, 0.3661], ["H", "2a", 0.09, 0.5383, 0.02], ["H", "2a", 0.1197, 0.3423, 0.8289], ["H", "2a", 0.1237, 0.9374, 0.4529], ["H", "2a", 0.153, 0.6553, 0.939], ["H", "2a", 0.168, 0.9787, 0.2825], ["H", "2a", 0.2155, 0.4139, 0.6031], ["H", "2a", 0.2563, 0.5927, 0.6892], ["H", "2a", 0.282, 0.614, 0.3279], ["H", "2a", 0.2915, 0.3192, 0.2473], ["H", "2a", 0.3677, 0.268, 0.1017], ["H", "2a", 0.3755, 0.748, 0.2523], ["H", "2a", 0.3776, 0.4428, 0.8075], ["H", "2a", 0.4618, 0.5387, 0.0842], ["H", "2a", 0.4902, 0.8254, 0.6945], ["H", "2a", 0.4971, 0.1178, 0.598], ["N", "2a", 0.1705, 0.5476, 0.9752], ["Br", "2a", 0.147, 0.9484, 0.8663]]}}, "values": {"formation_energy_eV_per_atom": -0.261, "energy_above_hull_meV_per_atom": 50, "cohesive_energy_eV_per_atom": 4.01, "band_gap_eV": 5.67, "gap_is_direct": false, "least_direct_gap_eV": 5.71, "density_g_per_cm3": 1.44, "volume_Å3_per_atom": 8.76, "magnetic_order": "none", "covalent_groups_of_non_metals_per_formula_unit": {"C6H16N": 1}, "dimensions_of_bonding": 0, "is_polar": true, "nearest_neighbours_Å": {"H–N": 1.04, "C–H": 1.09, "H–Br": 2.26}, "neighbours": {"C1, C3, C5 and C6": "3 H at 1.09 Å and 1 C at 1.51 to 1.52 Å", "C2 and C4": "1 H at 1.09 Å, 1 N at 1.50 Å and 2 C at 1.51 to 1.52 Å", "H1, H3, H4, H6, H7, H8, H9, H10, H11, H12, H13, H14, H15 and H16": "1 C at 1.09 Å", "H2 and H5": "1 N at 1.04 Å, facing 1 Br at 2.26 Å (N–H···Br 173 to 176°)", "N": "2 H at 1.04 Å (107° apart) and 2 C at 1.50 Å (C–N–C 118°)", "Br": "2 H at 2.26 Å (94° apart)"}, "lowest_mixture_of_other_formulas": [{"formula": "CH4", "space_group": "I-43m", "share_of_atoms": 0.625, "formation_energy_eV_per_atom": -0.258, "structure_is_from": "the Materials Project"}, {"formula": "NH4Br", "space_group": "P-43m", "share_of_atoms": 0.25, "formation_energy_eV_per_atom": -0.6, "structure_is_from": "the Materials Project"}, {"formula": "C", "share_of_atoms": 0.125}], "energy_above_that_mixture_meV_per_atom": 50}, "measured": ["Measured at 295 K: a = 7.859 Å, b = 8.082 Å, c = 7.892 Å and β = 116.29° (Piecha et al., CrystEngComm, 2012; COD 7209118). The relaxed volume is 6.5% smaller. In the measured cell, the relaxed fractional coordinates put every atom but H within 0.17 Å of its measured place, and every H within 0.33 Å. A measured place of H is often rough, above all where it was found with X-rays, which hardly see H and put it too near the atom that it is bonded to.", "Measured: volume 9.36 Å³/atom (295 K, diffraction)."], "notes_on_the_results": {"notes": ["DFT reaches this structure both by itself and after a learned potential has taken the relaxation's first steps. No distortion of lower symmetry was looked for, except any that an order of spins or orbitals brings, so the crystal may be unstable against one.", "Its volume ends 6% smaller than in the measured structure from which it began. The calculation leaves out thermal and zero-point expansion.", "The strongest bonds, judged by their lengths, form separate C₆H₁₆N groups and single Br atoms, and the shortest contact between those is H–Br at 2.26 Å. Between atoms other than H it is N–Br at 3.30 Å.", "Another structure of this formula, in space group P2_12_12_1, is level with the crystal, and has nearly the same volume.", "The relaxed crystal is itself among the listed phases, and the Materials Project or the COD lists a sample in its space group.", "No moments survive from a start with parallel spins.", "The band gap is indirect, from a point near k = (0.32, 0.44, −0.05) to Γ. The least direct gap lies at Γ. Here k is in the reciprocal axes of the conventional cell."]}, "run_times": {"relaxation_and_ground_state": ["The learned potential PET-MAD, first guess at the structure, which DFT may not use (48 atoms): 22 s on 4 vCPUs (AMD EPYC).", "r²SCAN+rVV10 single point, 2 runs (48 atoms, 3×3×3 k-mesh, spin-polarised): 11 to 13 s each on 16 vCPUs (AMD EPYC).", "r²SCAN+rVV10 relaxation, 3 runs (48 atoms): from 16 s (90 k-points, 2 steps) to 21 s (3×3×3 k-mesh, 9 steps) on 16 vCPUs (AMD EPYC), summing to 55 s.", "r²SCAN+rVV10 single point with band energies, 3 runs (48 atoms, 3×3×3 k-mesh): from 10 s (bands at 21 k-points) to 15 s (bands at 47 k-points) on 16 vCPUs (AMD EPYC), summing to 36 s.", "Together these used 32 vCPU-minutes."]}}